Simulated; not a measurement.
{"formula": "Ti2O3", "space_group": "Pnma", "property": "band gap and magnetic moments under pressure", "method": {"name": "r²SCAN+U (U = 1.4 eV on Ti), from cells of slightly less and more volume with the shape and atoms relaxed, at 0 K", "program": "dft", "known_error": "In our tests of r²SCAN on nine mostly stiff crystals without moments, the gap's dE/d ln V was on average 1.0 eV from the measured one and its dE/dP 7 meV per GPa, though a soft crystal's error per GPa can be many times that, and those tests say nothing of a magnet's slopes."}, "notes": ["The remaining notes are on the crystal's structure and ground state.", "A real form can lie above another if it is made at high pressure or temperature. DFT can also misrank two forms, as r²SCAN puts rutile above anatase, and hcp Co above bcc.", "r²SCAN+U can choose the wrong magnetic order, or give one to a crystal that really has none.", "A U can give moments to a compound with one d electron that really has none, as it does the metal SrVO₃, and VO₂, whose ions really pair."], "values": {"gap_slope_with_pressure_meV_per_GPa": -19.1, "gap_slope_with_log_volume_eV": 3.97, "least_direct_gap_slope_with_log_volume_eV": 4.07, "log_moment_slope_with_log_volume": 3.17, "hydrostatic_bulk_modulus_GPa": 208}, "measured": ["The measured bulk modulus is 258.3 GPa, by x-ray diffraction under pressure (Ovsyannikov et al., Physical Review B, 2013).", "Crystals usually soften as they warm, so a modulus that is measured at room temperature tends to lie below the true one at 0 K.", "Measured: bulk modulus 296 GPa (powder, synchrotron X-ray diffraction in a diamond anvil cell)."], "structure": {"cell": {"a": 7.846, "b": 2.881, "c": 8.173}, "sites": [["Ti", "4c", 0.0249, 0.25, 0.1841], ["Ti", "4c", 0.1926, 0.25, 0.5173], ["O", "4c", 0.1213, 0.25, 0.9471], ["O", "4c", 0.29, 0.25, 0.1893], ["O", "4c", 0.4436, 0.25, 0.8749]], "relaxed_in": "r²SCAN+U (U = 1.4 eV on Ti)", "starting_structure": "a calculated one from the Materials Project"}, "ground_state": {"method": "r²SCAN+U", "program": "dft", "energy_above_hull_meV_per_atom": 63, "band_gap_eV": 0.87, "magnetic_order": "antiferromagnetic"}, "notes_on_the_results": {"notes": ["With 2% less and more volume (steps of 0.02 in ln V), and the shape and atoms relaxed, in the same magnetic order, the pressure changes by +4.34 and −3.98 GPa, which is a bulk modulus of 208 GPa. Each 1% of volume changes a by 0.28%, b by 0.39% and c by 0.32%.", "The r²SCAN+U gap changes by −82 meV when squeezed and by +77 meV when stretched, so dE/d ln V is 3.97 eV and dE/dP is −19.1 meV per GPa.", "The least direct gap changes by −85 meV when squeezed and by +78 meV when stretched, so its dE/d ln V is 4.07 eV and its dE/dP is −19.6 meV per GPa.", "The integral of the spin density's size, which is 0.28 μB per atom, changes by −6.88% when squeezed and by +5.80% when stretched, so d ln m/d ln V is 3.17.", "The remaining notes are on the crystal's structure and ground state.", "The crystal lies 63 meV per atom above another structure of this formula, one from OQMD in space group Immm."]}, "run_times": {"this_property": ["r²SCAN+U relaxation in a fixed cell, 7 runs (40 atoms, 120 k-points, spin-polarised): from 2.3 min (2 steps) to 6.3 min (7 steps) on 16 vCPUs (AMD EPYC), summing to 29 min.", "r²SCAN+U single point with band energies, 3 runs (40 atoms, 120 k-points, spin-polarised): from 92 s (bands at 38 k-points) to 3.2 min (bands at 40 k-points) on 16 vCPUs (AMD EPYC), summing to 6.5 min.", "Together these used 9.4 vCPU-hours."]}}